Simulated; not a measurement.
{"material": "amorphous Mg₀.₈Al₀.₂O₁.₁ on SiGe₃", "family": "amorphous insulators on silicon, germanium and other cubic channels", "design": {"channel": "SiGe3", "host": "Mg", "guest": "Al", "share": 0.2, "nitrogen": 0}, "what": "one cell of amorphous Mg₀.₈Al₀.₂O₁.₁", "formula": "Al12Mg48O66", "method": "Quenched from the melt with the learned potential PET-MAD, which also gave the vibrations, and relaxed with its cell in r²SCAN (our DFT code). The gap with vibrations is from one snapshot, so its difference from the gap at rest is noisy. A gap is at Γ. It passes over one filled level for every 20 anions, and up to as many empty ones that are spread over fewer than ten atoms. The optical permittivity is from r²SCAN in VASP.", "check_against_measurements": {"summary": "This method failed its check, against internal photoemission from one group on 12 channels and photoemission from seven groups on silicon. Between channels, a change in the insulator's conduction edge over the channel's valence edge was 0.68 eV off (root mean square), where 0.5 was allowed and predicting no change gives 0.70. A change of insulator was 0.69 eV off for electrons, against 0.64, and 0.87 for holes, against 0.92. Without silica, both were about twice as far off as predicting no change. Against internal photoemission, the conduction edges of insulators other than silica lay 0.5 eV too low on silicon, on average, and 0.5 eV too high on germanium. Barriers for holes were 0.7 eV too high on average, and Al₂O₃'s and HfO₂'s on silicon 0.9 to 2.3 eV too high. Nine of the alloy channels weren't compared, SiGe among them. The channel's gap, which the barrier for electrons subtracts, is unchecked, as are the density, the permittivity and the bonds.", "properties": {}}, "caveats": ["By our own rule, a cell is partly crystallised if its cations' strongest Bragg peak is over half a perfect crystal's. Glassy ones have 0.15 to 0.4 of it, and some lie between.", "The hybrid's gaps of these glasses can miss those of real films by about 2 eV either way. Silica's is 9.9 eV against a measured 8.9 (Afanas'ev and Stesmans, 2000)."], "quench_ps": 14.4, "partly_crystallised": false, "density_g_cm3": 2.982, "optical_permittivity_zz": 2.832, "gap_ev": {"r2scan": 3.765, "hse06": 4.742, "dielectric_dependent_pbe0": 6.468, "dielectric_dependent_pbe0_with_vibrations": 6.256}, "cations": {"Al": {"anions_around": 4.25, "median_bond_angstrom": 1.768}, "Mg": {"anions_around": 4.812, "median_bond_angstrom": 2.036}}, "largest_force_left_ev_angstrom": 0.05, "structure_from_learned_potential": {"lattice_angstrom": [[11.245, 0.0, 0.0], [0.0, 11.245, 0.0], [0.0, 0.0, 11.245]], "sites_fractional": [["Mg", 0.6273, 0.462, 0.9007], ["Mg", 0.8141, 0.7042, 0.5519], ["Mg", 0.2096, 0.6953, 0.8801], ["O", 0.7778, 0.8335, 0.6817], ["O", 0.3488, 0.4092, 0.4123], ["O", 0.3365, 0.0865, 0.6377], ["Al", 0.8521, 0.085, 0.2926], ["O", 0.9825, 0.7358, 0.6203], ["O", 0.6565, 0.0302, 0.9847], ["O", 0.1696, 0.3214, 0.979], ["Mg", 0.2362, 0.1862, 0.0623], ["Mg", 0.4005, 0.2929, 0.2889], ["O", 0.9403, 0.1871, 0.3695], ["O", 0.2818, 0.3182, 0.756], ["Mg", 0.7151, 0.9504, 0.5064], ["Mg", 0.5389, 0.0915, 0.7086], ["Mg", 0.0899, 0.4146, 0.1038], ["O", 0.1491, 0.5318, 0.4882], ["Mg", 0.7532, 0.6894, 0.8044], ["O", 0.8996, 0.5946, 0.847], ["Mg", 0.0031, 0.5742, 0.703], ["Mg", 0.8845, 0.4158, 0.8857], ["O", 0.5464, 0.7884, 0.7731], ["Mg", 0.0148, 0.0968, 0.5036], ["O", 0.3479, 0.6816, 0.9887], ["O", 0.4738, 0.7849, 0.2742], ["O", 0.6697, 0.3748, 0.5252], ["O", 0.4507, 0.4323, 0.9084], ["Mg", 0.7822, 0.9506, 0.0811], ["O", 0.4755, 0.8735, 0.0388], ["O", 0.7427, 0.7881, 0.4192], ["Mg", 0.1256, 0.6477, 0.3524], ["O", 0.6911, 0.833, 0.1733], ["Mg", 0.6557, 0.454, 0.3173], ["O", 0.2412, 0.8541, 0.786], ["Mg", 0.5006, 0.7327, 0.93], ["O", 0.9069, 0.2118, 0.914], ["O", 0.4573, 0.1774, 0.4169], ["O", 0.073, 0.791, 0.9464], ["O", 0.1933, 0.0862, 0.8954], ["O", 0.518, 0.2609, 0.7261], ["Al", 0.7569, 0.4679, 0.6247], ["Mg", 0.1461, 0.0071, 0.7402], ["O", 0.1772, 0.7803, 0.4428], ["Mg", 0.1058, 0.2092, 0.297], ["Mg", 0.6818, 0.9209, 0.8149], ["Mg", 0.0682, 0.9767, 0.188], ["Mg", 0.733, 0.6982, 0.0633], ["O", 0.6724, 0.3266, 0.0001], ["Al", 0.4991, 0.029, 0.9941], ["Al", 0.9429, 0.1395, 0.0484], ["Mg", 0.9947, 0.6356, 0.9903], ["O", 0.8249, 0.4059, 0.3084], ["O", 0.8959, 0.6879, 0.121], ["Mg", 0.2274, 0.2203, 0.6217], ["Mg", 0.0816, 0.2304, 0.8534], ["O", 0.9502, 0.6212, 0.3271], ["O", 0.8481, 0.2427, 0.6057], ["Al", 0.1941, 0.4033, 0.4149], ["O", 0.5374, 0.5575, 0.3925], ["O", 0.1042, 0.4, 0.2852], ["Mg", 0.5044, 0.3182, 0.063], ["Al", 0.9285, 0.8811, 0.6479], ["O", 0.8177, 0.1504, 0.1467], ["O", 0.642, 0.6282, 0.9363], ["O", 0.7094, 0.1021, 0.7599], ["Al", 0.5454, 0.8846, 0.1799], ["Al", 0.8657, 0.55, 0.2036], ["O", 0.1316, 0.2826, 0.4937], ["Mg", 0.331, 0.5122, 0.0259], ["Mg", 0.7946, 0.2625, 0.4414], ["O", 0.2329, 0.9238, 0.1348], ["O", 0.5034, 0.0321, 0.1992], ["O", 0.7089, 0.5865, 0.211], ["Mg", 0.7672, 0.323, 0.1492], ["Mg", 0.3288, 0.0314, 0.252], ["O", 0.5467, 0.9866, 0.5707], ["Mg", 0.3276, 0.7679, 0.1422], ["O", 0.0672, 0.1635, 0.6857], ["Mg", 0.9639, 0.4682, 0.4048], ["Al", 0.181, 0.9322, 0.4468], ["O", 0.9111, 0.4457, 0.0829], ["Mg", 0.1734, 0.4436, 0.8464], ["Mg", 0.5004, 0.4225, 0.5064], ["Mg", 0.3955, 0.5359, 0.2894], ["O", 0.9508, 0.9856, 0.0255], ["Mg", 0.5267, 0.6635, 0.6479], ["O", 0.1173, 0.034, 0.3535], ["Al", 0.4261, 0.3811, 0.7623], ["Al", 0.947, 0.8766, 0.9149], ["O", 0.3959, 0.4239, 0.1585], ["Mg", 0.6223, 0.6991, 0.3241], ["O", 0.2754, 0.1932, 0.2333], ["Mg", 0.7238, 0.1787, 0.9234], ["O", 0.9712, 0.955, 0.7815], ["O", 0.5933, 0.3054, 0.239], ["O", 0.7387, 0.4054, 0.7704], ["O", 0.18, 0.6001, 0.7357], ["Mg", 0.3551, 0.7687, 0.4082], ["Mg", 0.8553, 0.7817, 0.2789], ["O", 0.4593, 0.0125, 0.8373], ["Mg", 0.4051, 0.8792, 0.7184], ["O", 0.1504, 0.5496, 0.9914], ["O", 0.8803, 0.0001, 0.5589], ["O", 0.4169, 0.1684, 0.006], ["O", 0.696, 0.6097, 0.6393], ["Mg", 0.9969, 0.3249, 0.6246], ["O", 0.025, 0.3937, 0.7787], ["O", 0.9047, 0.4852, 0.5714], ["O", 0.2772, 0.6556, 0.2679], ["Al", 0.4215, 0.0559, 0.505], ["O", 0.7242, 0.0943, 0.3828], ["O", 0.3716, 0.7291, 0.5835], ["Mg", 0.5844, 0.1434, 0.3026], ["Mg", 0.2051, 0.9215, 0.9586], ["Mg", 0.1624, 0.7717, 0.6286], ["O", 0.903, 0.9451, 0.2501], ["O", 0.0679, 0.1553, 0.1335], ["Mg", 0.2872, 0.568, 0.6015], ["Mg", 0.6889, 0.2629, 0.6785], ["Mg", 0.8837, 0.1074, 0.7123], ["Mg", 0.3483, 0.1544, 0.8383], ["O", 0.7967, 0.8296, 0.9294], ["O", 0.1111, 0.947, 0.584], ["O", 0.4416, 0.4962, 0.6548], ["O", 0.3365, 0.9544, 0.4175]]}, "structure_after_r2scan": {"lattice_angstrom": [[11.157, 0.086, 0.02], [0.086, 11.509, -0.124], [0.02, -0.124, 11.046]], "sites_fractional": [["Mg", 0.6268, 0.4638, 0.9064], ["Mg", 0.814, 0.7108, 0.5517], ["Mg", 0.2149, 0.6959, 0.8785], ["O", 0.782, 0.8385, 0.6794], ["O", 0.3496, 0.4083, 0.4175], ["O", 0.3301, 0.0846, 0.6428], ["Al", 0.8495, 0.0855, 0.2929], ["O", 0.9861, 0.7354, 0.6172], ["O", 0.6597, 0.0288, 0.9866], ["O", 0.1672, 0.3193, 0.9807], ["Mg", 0.2343, 0.1864, 0.062], ["Mg", 0.3997, 0.2915, 0.2908], ["O", 0.9363, 0.19, 0.3667], ["O", 0.2833, 0.3192, 0.754], ["Mg", 0.7171, 0.9497, 0.5089], ["Mg", 0.5452, 0.0962, 0.7069], ["Mg", 0.0891, 0.4178, 0.1028], ["O", 0.1505, 0.5357, 0.4874], ["Mg", 0.7526, 0.6943, 0.8017], ["O", 0.9025, 0.6006, 0.8434], ["Mg", 0.0071, 0.577, 0.6965], ["Mg", 0.8854, 0.4315, 0.8848], ["O", 0.5486, 0.7862, 0.769], ["Mg", 0.007, 0.1034, 0.5051], ["O", 0.3513, 0.68, 0.9892], ["O", 0.4698, 0.7853, 0.2699], ["O", 0.6717, 0.3779, 0.5267], ["O", 0.4508, 0.4306, 0.9117], ["Mg", 0.7829, 0.9465, 0.0826], ["O", 0.4765, 0.8753, 0.0322], ["O", 0.7386, 0.7885, 0.4185], ["Mg", 0.1214, 0.6455, 0.3511], ["O", 0.6898, 0.832, 0.1727], ["Mg", 0.6527, 0.4562, 0.3136], ["O", 0.2477, 0.8541, 0.7866], ["Mg", 0.5015, 0.7333, 0.9272], ["O", 0.9081, 0.1961, 0.9092], ["O", 0.4473, 0.1674, 0.4171], ["O", 0.0764, 0.7893, 0.9458], ["O", 0.1966, 0.0862, 0.897], ["O", 0.5202, 0.2626, 0.7203], ["Al", 0.7574, 0.4723, 0.6256], ["Mg", 0.1531, 0.0095, 0.7375], ["O", 0.1698, 0.7848, 0.4287], ["Mg", 0.1038, 0.2114, 0.2979], ["Mg", 0.682, 0.9236, 0.8152], ["Mg", 0.0678, 0.9776, 0.1905], ["Mg", 0.7335, 0.6993, 0.0611], ["O", 0.6719, 0.3256, 0.0018], ["Al", 0.5008, 0.0297, 0.9981], ["Al", 0.945, 0.1302, 0.0455], ["Mg", 0.9992, 0.64, 0.9892], ["O", 0.8224, 0.4085, 0.3045], ["O", 0.8956, 0.6862, 0.1223], ["Mg", 0.2285, 0.2218, 0.6183], ["Mg", 0.0799, 0.2312, 0.8538], ["O", 0.9455, 0.6172, 0.3293], ["O", 0.8509, 0.2373, 0.6055], ["Al", 0.1929, 0.4056, 0.4156], ["O", 0.5358, 0.5604, 0.3971], ["O", 0.1023, 0.4003, 0.2844], ["Mg", 0.5011, 0.3179, 0.0603], ["Al", 0.9379, 0.8836, 0.6431], ["O", 0.8177, 0.1491, 0.1446], ["O", 0.6427, 0.6285, 0.9334], ["O", 0.7114, 0.1058, 0.7611], ["Al", 0.5424, 0.8832, 0.1774], ["Al", 0.8621, 0.5511, 0.2016], ["O", 0.1301, 0.29, 0.494], ["Mg", 0.3325, 0.5172, 0.0322], ["Mg", 0.79, 0.2637, 0.4415], ["O", 0.2331, 0.9226, 0.1385], ["O", 0.5017, 0.0296, 0.1966], ["O", 0.704, 0.5869, 0.2079], ["Mg", 0.7722, 0.3206, 0.1491], ["Mg", 0.326, 0.0356, 0.2577], ["O", 0.5441, 0.9836, 0.5726], ["Mg", 0.3243, 0.767, 0.1436], ["O", 0.0707, 0.1617, 0.6825], ["Mg", 0.9611, 0.466, 0.4023], ["Al", 0.1753, 0.932, 0.4459], ["O", 0.9091, 0.4481, 0.0779], ["Mg", 0.1743, 0.4414, 0.8487], ["Mg", 0.5032, 0.4254, 0.5089], ["Mg", 0.3931, 0.5324, 0.2946], ["O", 0.9535, 0.9791, 0.0281], ["Mg", 0.525, 0.6621, 0.6425], ["O", 0.1167, 0.0403, 0.3596], ["Al", 0.4272, 0.3804, 0.7625], ["Al", 0.9492, 0.8736, 0.9123], ["O", 0.3958, 0.4226, 0.1613], ["Mg", 0.6184, 0.6993, 0.3234], ["O", 0.2738, 0.1947, 0.2347], ["Mg", 0.7245, 0.1749, 0.9302], ["O", 0.9752, 0.9547, 0.783], ["O", 0.5903, 0.3027, 0.2486], ["O", 0.74, 0.4125, 0.7723], ["O", 0.1819, 0.596, 0.7381], ["Mg", 0.3483, 0.7672, 0.4035], ["Mg", 0.8531, 0.7843, 0.2784], ["O", 0.4679, 0.0155, 0.8353], ["Mg", 0.4119, 0.8849, 0.7212], ["O", 0.1525, 0.5486, 0.9951], ["O", 0.8819, 0.9998, 0.5576], ["O", 0.419, 0.1686, 0.0071], ["O", 0.6988, 0.613, 0.636], ["Mg", 0.9947, 0.3245, 0.6261], ["O", 0.0249, 0.3907, 0.7829], ["O", 0.9073, 0.4788, 0.5728], ["O", 0.2766, 0.6502, 0.2639], ["Al", 0.4169, 0.0505, 0.5077], ["O", 0.7213, 0.0947, 0.3852], ["O", 0.3638, 0.722, 0.5779], ["Mg", 0.5806, 0.1411, 0.3038], ["Mg", 0.2055, 0.923, 0.9584], ["Mg", 0.1695, 0.7704, 0.6243], ["O", 0.9005, 0.9458, 0.2531], ["O", 0.0685, 0.1485, 0.1336], ["Mg", 0.2888, 0.5644, 0.6014], ["Mg", 0.695, 0.2674, 0.6839], ["Mg", 0.8869, 0.1068, 0.7192], ["Mg", 0.35, 0.1529, 0.8364], ["O", 0.7979, 0.8286, 0.929], ["O", 0.1077, 0.9376, 0.5875], ["O", 0.4436, 0.497, 0.6599], ["O", 0.3328, 0.9499, 0.4204]]}, "run_times": ["r²SCAN and HSE06 on the channel's crystal in our DFT code (8 atoms): 227 s on 16 vCPUs (AMD EPYC).", "melt, quench and vibrations of the glass with PET-MAD, 6 runs (126 atoms): 2,616 to 4,400 s each on 4 vCPUs (AMD EPYC).", "r²SCAN relaxation of the glass in our DFT code, 6 runs (126 atoms): 61 to 354 s each on 16 vCPUs (AMD EPYC, Intel Xeon).", "levels of the glass in our DFT code, once with HSE06 and twice with dielectric-dependent PBE0, 6 runs (126 atoms): 252 to 393 s each on 16 vCPUs (AMD EPYC, Intel Xeon).", "melt and quench of the insulator on the channel with PET-MAD, 10 runs (251 atoms): 642 to 1,968 s each on 16 vCPUs (AMD EPYC, Intel Xeon).", "r²SCAN relaxation of the stack in our DFT code, 10 runs (251 atoms): 176 to 563 s each on 16 vCPUs (AMD EPYC, Intel Xeon)."]}